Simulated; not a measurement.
{"formula": "B6P", "space_group": "R-3m", "property": "sound speeds, the Debye temperature, and rough estimates of the thermal conductivity", "method": {"name": "Christoffel's equation for sound, starting from the crystal as relaxed in PBEsol", "program": "dft", "run_in": "PBEsol", "by_quantity": ["Debye temperature, longitudinal speed of sound, transverse speed of sound: PBEsol, from the elastic constants"], "in_general": "The elastic constants, from strained cells in the ground state's own method, give the speeds and the Debye temperature. Cahill's model gives the conductivity of a glass, and Slack's formula a rough one for the crystal, with no scattering calculated and the anharmonicity guessed from Poisson's ratio. In our test on 51 measured crystals, with r²SCAN's elastic constants, Slack's was typically off by a factor of 2.6, either way. The ground state's own program gives the stresses. Our own scripts fit the elastic constants to them, and apply the published formulas."}, "values": {"longitudinal_sound_speed_of_a_polycrystal_in_km/s": 13.22, "shear_sound_speed_of_a_polycrystal_in_km/s": 8.51, "Debye_mean_of_the_sound_speeds_in_km/s": 9.34, "highest_sound_speed_in_any_direction_in_km/s": 13.53, "lowest_sound_speed_in_any_direction_in_km/s": 8.27, "acoustic_impedance_of_a_polycrystal_in_MRayl": 34.7, "Debye_temperature_from_the_elastic_constants_in_K": 1353, "least_lattice_thermal_conductivity_at_300_K_by_Cahill's_model_in_W/(m_K)": 1.81, "lattice_thermal_conductivity_at_300_K_by_Slack's_formula_in_W/(m_K)": 111.0}, "structure": {"cell": {"a": 5.969, "c": 11.788}, "sites": [["B", "18h", 0.1043, 0.8957, 0.3824], ["B", "18h", 0.1554, 0.8446, 0.5284], ["P", "6c", 0, 0, 0.0949]], "relaxed_in": "PBEsol", "starting_structure": "a calculated one from the Materials Project"}, "notes_on_the_results": {"notes": ["Sound, from the elastic constants by the DFT code's PBEsol: in a polycrystal 13.22 km/s lengthwise and 8.51 in shear, from a bulk modulus of 205 GPa, a shear modulus of 190 GPa and a density of 2.62 g/cm³. Its acoustic impedance is 34.7 MRayl.", "The three waves' speeds in km/s are 13.46, 8.74 and 8.43 along a; 12.40, 8.66 and 8.66 along c. Over all directions they range from 8.27 to 13.53.", "Debye temperature: 1353 K, from a mean speed of 9.34 km/s, which is over the single crystal's directions and weights the slowest waves most.", "Cahill's model gives 1.81 W/(m K) at 300 K for the conductivity that its lattice would have as a glass, which is roughly the least that it could have.", "Slack's formula gives 110 W/(m K) at 300 K, for 14 atoms in the primitive cell and a Grüneisen parameter of 1.10, which is only guessed from Poisson's ratio, 0.15. No scattering of phonons was calculated."]}, "run_times": {"this_calculation": ["PBEsol relaxation in a fixed cell for the elastic constants, 4 runs (14 atoms, 175 k-points): from 4 s (4 steps) to 6 s (5 steps) on 16 vCPUs (AMD EPYC), summing to 18 s."]}}